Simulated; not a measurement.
{"material": "amorphous SiO₂/largely crystalline HfO₂ with an oxide layer of 50% Ca and 50% Ta", "family": "dipole layers between amorphous silica and largely crystalline hafnia", "design": {"dopant": "Ta", "codopant": "Ca", "share": 50}, "added_cations_1e14_per_cm2": {"Ca": 3.63, "Ta": 3.63}, "method": "Learned potentials made this structure. NEP89 quenched the two films, and PET-MAD relaxed them, and then, with every mass set to 25 u, melted the middle of the stack at 5000 K, held it at 3200 K for 4.5 ps, cooled it to 1400 K in 9 ps and then to 100 K, and relaxed it. r²SCAN at 500 eV (PAW, Γ point, dipole correction) then relaxed it for up to 12 steps, towards 0.12 eV/Å. Atoms tagged 0 stayed where the potentials put them, and those tagged 2 moved as one body. The undoped stacks' and crystalline oxides' values were calculated beforehand in the DFT code, with the same PAW files. A threshold shift is the vacuum step of a blank, which is the same stack with a layer of HfO₂, less this stack's.", "check_against_measurements": "This method missed its check: for six elements, differences between mean shifts were 0.32 V off, where 0.25 was allowed and predicting no change gives 0.44. That supports a large change's direction, and not its size. The other quantities are unchecked. No measured shift was compared for Ca.", "limits": "There is no silicon channel, gate metal or fixed charge, and the layer was put at the interface by hand. The potentials have no explicit long-range electrostatics. PET-MAD's energies favour large dipoles more than r²SCAN's do, so it probably exaggerates differences between layers. The slab's free faces can set its gap. The melt's height is fixed by an assumed volume for each oxide, which the added thickness mostly repeats.", "note": "This is one small glass. Its step scatters from glass to glass by 0.6 to 1.2 V, depending on the layer, so only the mean of many is a prediction. A state's shares are as the DFT code divides it among the atoms, and another division would give other shares.", "zero_of_the_shifts": "The blank only adds HfO₂ to HfO₂, which should shift nothing, yet its vacuum step lies 0.26 ± 0.05 V from that of the stack with no layer, for an unknown cause. So the zero of these shifts is unsure by about that much, and those from the blank were mostly more negative than the measured ones.", "threshold_shift_of_all_cells_V": {"mean": -0.554, "standard_error": 0.076, "cells": 128, "mean_from_the_stack_with_no_layer": -0.289}, "r2SCAN": {"vacuum_step_hafnia_less_silica_eV": -1.284, "slab_gap_eV": 3.264, "highest_filled_state_shares": {"Si": 0.05, "O": 0.95, "Hf": 0.0, "Ca": 0.01, "Ta": 0.0}, "lowest_empty_state_shares": {"Si": 0.0, "O": 0.37, "Hf": 0.11, "Ca": 0.01, "Ta": 0.51}, "threshold_shift_V": -0.089, "largest_force_left_eV_per_angstrom": 0.042, "dopants": {"Ca": {"effective_coordination_number": 4.96, "oxygen_bond_angstrom": 2.371, "share_of_its_oxygens_on_Si": 0.65, "share_of_its_oxygens_on_Hf": 0.24}, "Ta": {"effective_coordination_number": 5.23, "oxygen_bond_angstrom": 1.955, "share_of_its_oxygens_on_Si": 0.25, "share_of_its_oxygens_on_Hf": 0.6}}, "Si_O_Si_bridges": 42, "oxygens_on_one_Si": 12, "O_O_bonds": 0}, "structure_from_the_learned_potentials": {"cell_angstrom": [10.5, 10.5, 29.0], "elements": "Si Si Si O Si O Si O O O O Si Si Si Si O O Si O Si Si O O Si O Si O O Si O O Si O Si O Si Si O Si Si Si O O O O O O O O Si O O O O Si O O O O O O O O O O O O O O O O O O Hf Hf O O O O O O O O O Hf O O O O O O O O Hf O O O Hf O Hf O O Hf O Hf Hf Hf O O O Hf O O Hf Hf O O Hf O O Hf Hf O O O Hf Hf O O Hf Hf O Hf O O O O Hf Hf O O Hf O O O Ca O Ca O O O O O O Ca O O Ta Ta Ca O Ta O O Ta O", "tags": "1011110001110111010111011010011010000100011100000101010010010000010101112111121121112221222121112212112211222222221122221121211112112121121212211111111111111111111111", "positions_angstrom": [[8.822, 9.995, 10.614], [4.583, 10.281, 6.077], [4.509, 6.001, 10.422], [4.372, 7.947, 15.414], [1.436, 3.822, 15.597], [8.343, 4.153, 10.027], [7.96, 3.932, 8.463], [3.571, 0.845, 5.32], [2.392, 4.998, 7.582], [2.074, 10.194, 17.815], [5.712, 6.787, 9.628], [6.087, 6.77, 12.626], [2.43, 1.911, 5.836], [3.469, 0.706, 11.304], [5.219, 2.89, 10.43], [2.86, 0.775, 9.793], [4.439, 0.126, 7.68], [9.785, 4.697, 13.769], [9.932, 1.533, 7.336], [8.518, 5.34, 11.104], [6.122, 9.888, 11.794], [4.632, 6.457, 11.987], [4.771, 2.489, 8.858], [9.242, 9.93, 13.727], [4.819, 4.45, 10.426], [3.667, 1.329, 8.482], [3.132, 6.362, 9.697], [2.744, 3.464, 5.408], [8.448, 7.494, 6.634], [6.12, 8.435, 12.642], [6.376, 0.514, 12.909], [3.612, 7.319, 6.365], [7.241, 9.607, 10.625], [7.721, 10.218, 5.896], [0.664, 5.128, 5.716], [2.115, 6.365, 8.413], [6.062, 6.389, 8.103], [0.762, 5.038, 16.435], [2.249, 4.91, 5.957], [8.604, 1.15, 8.19], [9.87, 1.815, 5.732], [9.11, 10.41, 12.142], [9.937, 8.926, 10.138], [8.891, 6.656, 10.282], [9.361, 3.34, 5.395], [0.924, 1.578, 5.267], [7.606, 2.42, 8.005], [9.434, 7.773, 7.912], [8.337, 8.736, 5.594], [9.919, 7.487, 9.392], [4.711, 6.505, 7.243], [2.676, 0.548, 12.673], [7.852, 10.403, 7.509], [4.655, 10.069, 11.147], [9.651, 4.77, 6.138], [9.295, 4.494, 7.711], [0.741, 6.601, 9.215], [6.132, 10.405, 5.551], [3.072, 6.178, 5.308], [9.862, 6.23, 14.4], [4.128, 8.732, 5.778], [7.008, 7.414, 7.328], [8.808, 6.131, 5.804], [6.715, 4.896, 8.092], [2.352, 7.602, 7.374], [7.122, 0.13, 18.171], [8.712, 0.802, 5.153], [0.172, 7.84, 16.786], [2.51, 1.845, 7.464], [9.007, 0.832, 9.712], [7.203, 5.83, 11.938], [9.66, 4.807, 12.128], [8.665, 1.658, 23.774], [3.371, 7.069, 19.469], [8.593, 10.413, 19.691], [3.678, 5.798, 17.738], [6.027, 6.814, 18.808], [8.635, 3.408, 21.82], [2.067, 1.491, 19.67], [8.802, 6.206, 18.014], [0.98, 8.644, 23.847], [4.694, 8.75, 20.184], [4.479, 3.054, 18.265], [9.644, 3.348, 18.133], [4.79, 5.146, 22.304], [8.669, 8.65, 23.783], [8.632, 10.397, 21.828], [3.028, 4.082, 15.349], [5.909, 3.399, 22.007], [3.419, 1.65, 23.786], [8.638, 6.908, 21.818], [4.608, 1.552, 20.208], [0.665, 6.902, 22.018], [3.161, 3.25, 19.764], [3.88, 8.37, 17.899], [9.644, 5.132, 20.193], [3.421, 8.641, 23.774], [7.379, 6.899, 23.4], [9.795, 1.704, 20.149], [10.045, 5.154, 22.305], [1.118, 2.404, 16.373], [7.418, 8.675, 19.754], [7.374, 3.404, 23.4], [3.386, 6.88, 21.826], [7.967, 6.659, 19.77], [3.283, 10.329, 19.608], [10.045, 8.649, 22.317], [3.38, 10.403, 21.829], [3.38, 3.39, 21.82], [3.419, 5.137, 23.78], [10.046, 1.652, 22.312], [0.978, 1.652, 23.842], [0.976, 5.152, 23.838], [7.377, 10.401, 23.408], [3.924, 5.884, 15.797], [8.432, 4.016, 14.284], [0.657, 3.402, 22.021], [2.13, 10.397, 23.417], [6.23, 8.647, 23.832], [0.658, 10.399, 22.034], [8.413, 3.358, 19.726], [5.561, 4.86, 18.339], [6.224, 5.15, 23.829], [2.22, 6.593, 14.742], [8.666, 5.158, 23.771], [0.146, 5.282, 18.296], [5.94, 8.821, 18.374], [7.023, 4.872, 19.933], [5.37, 10.191, 15.409], [2.129, 6.893, 23.411], [0.687, 8.772, 18.544], [1.411, 6.731, 18.908], [4.788, 1.651, 22.31], [9.88, 8.727, 20.093], [6.226, 1.656, 23.833], [6.942, 3.142, 18.092], [7.223, 1.634, 20.131], [4.797, 8.645, 22.307], [0.564, 1.87, 18.279], [5.904, 10.4, 22.023], [10.028, 0.044, 18.22], [2.129, 3.398, 23.409], [5.911, 6.896, 22.009], [4.197, 5.117, 20.098], [4.687, 0.174, 18.051], [8.048, 2.128, 12.726], [0.027, 8.922, 13.789], [1.265, 0.727, 14.476], [4.168, 2.189, 11.518], [0.634, 3.823, 14.14], [5.735, 5.102, 16.359], [6.247, 6.618, 14.233], [1.986, 9.135, 15.365], [7.999, 9.097, 14.34], [7.835, 5.685, 15.793], [1.51, 3.825, 18.917], [2.131, 8.755, 19.994], [3.483, 9.719, 16.305], [0.708, 7.57, 15.024], [4.552, 1.498, 13.949], [9.503, 0.853, 14.377], [5.946, 1.629, 18.701], [6.64, 2.524, 10.985], [6.865, 8.124, 16.629], [6.242, 8.599, 14.964], [3.229, 0.91, 15.603]]}, "structure_after_r2SCAN": {"cell_angstrom": [10.5, 10.5, 29.0], "elements": "Si Si Si O Si O Si O O O O Si Si Si Si O O Si O Si Si O O Si O Si O O Si O O Si O Si O Si Si O Si Si Si O O O O O O O O Si O O O O Si O O O O O O O O O O O O O O O O O O Hf Hf O O O O O O O O O Hf O O O O O O O O Hf O O O Hf O Hf O O Hf O Hf Hf Hf O O O Hf O O Hf Hf O O Hf O O Hf Hf O O O Hf Hf O O Hf Hf O Hf O O O O Hf Hf O O Hf O O O Ca O Ca O O O O O O Ca O O Ta Ta Ca O Ta O O Ta O", "tags": "1011110001110111010111011010011010000100011100000101010010010000010101112111121121112221222121112212112211222222221122221121211112112121121212211111111111111111111111", "positions_angstrom": [[8.86, 9.964, 10.588], [4.583, 10.281, 6.077], [4.489, 5.966, 10.413], [4.369, 7.91, 15.377], [1.475, 3.712, 15.514], [8.341, 4.141, 10.02], [7.96, 3.932, 8.463], [3.571, 0.845, 5.32], [2.392, 4.998, 7.582], [2.078, 10.063, 17.731], [5.702, 6.753, 9.636], [6.062, 6.701, 12.594], [2.43, 1.911, 5.836], [3.51, 0.63, 11.266], [5.222, 2.863, 10.433], [2.865, 0.744, 9.777], [4.439, 0.126, 7.68], [9.823, 4.608, 13.713], [9.932, 1.533, 7.336], [8.527, 5.321, 11.093], [6.153, 9.803, 11.733], [4.599, 6.412, 11.978], [4.771, 2.489, 8.858], [9.264, 9.836, 13.692], [4.778, 4.413, 10.447], [3.667, 1.329, 8.482], [3.122, 6.359, 9.696], [2.744, 3.464, 5.408], [8.448, 7.494, 6.634], [6.134, 8.357, 12.588], [6.412, 0.413, 12.859], [3.612, 7.319, 6.365], [7.293, 9.528, 10.587], [7.721, 10.218, 5.896], [0.664, 5.128, 5.716], [2.115, 6.365, 8.413], [6.062, 6.389, 8.103], [0.791, 4.911, 16.358], [2.249, 4.91, 5.957], [8.604, 1.15, 8.19], [9.87, 1.815, 5.732], [9.138, 10.368, 12.121], [9.991, 8.91, 10.122], [8.888, 6.656, 10.292], [9.361, 3.34, 5.395], [0.924, 1.578, 5.267], [7.606, 2.42, 8.005], [9.434, 7.773, 7.912], [8.337, 8.736, 5.594], [9.924, 7.468, 9.387], [4.711, 6.505, 7.243], [2.736, 0.43, 12.638], [7.852, 10.403, 7.509], [4.704, 10.007, 11.059], [9.651, 4.77, 6.138], [9.295, 4.494, 7.711], [0.731, 6.567, 9.202], [6.132, 10.405, 5.551], [3.072, 6.178, 5.308], [9.886, 6.133, 14.351], [4.128, 8.732, 5.778], [7.008, 7.414, 7.328], [8.808, 6.131, 5.804], [6.715, 4.896, 8.092], [2.352, 7.602, 7.374], [7.137, -0.016, 18.087], [8.712, 0.802, 5.153], [0.196, 7.697, 16.705], [2.51, 1.845, 7.464], [9.011, 0.818, 9.71], [7.205, 5.776, 11.938], [9.687, 4.767, 12.081], [8.669, 1.498, 23.679], [3.37, 6.919, 19.378], [8.6, 10.259, 19.593], [3.721, 5.705, 17.61], [6.053, 6.673, 18.71], [8.639, 3.249, 21.725], [2.089, 1.343, 19.564], [8.814, 6.063, 17.922], [0.984, 8.484, 23.752], [4.706, 8.598, 20.1], [4.489, 2.912, 18.177], [9.66, 3.202, 18.039], [4.793, 4.986, 22.209], [8.672, 8.49, 23.688], [8.636, 10.237, 21.733], [3.064, 3.994, 15.259], [5.913, 3.24, 21.912], [3.423, 1.491, 23.691], [8.642, 6.748, 21.723], [4.623, 1.405, 20.116], [0.669, 6.742, 21.923], [3.168, 3.104, 19.669], [3.874, 8.268, 17.855], [9.653, 4.976, 20.098], [3.425, 8.481, 23.679], [7.383, 6.739, 23.305], [9.807, 1.557, 20.052], [10.049, 4.994, 22.21], [1.157, 2.29, 16.281], [7.417, 8.532, 19.673], [7.378, 3.244, 23.305], [3.39, 6.72, 21.731], [7.978, 6.515, 19.68], [3.297, 10.165, 19.524], [10.049, 8.489, 22.222], [3.384, 10.243, 21.734], [3.384, 3.23, 21.725], [3.423, 4.977, 23.685], [10.05, 1.492, 22.217], [0.982, 1.492, 23.747], [0.98, 4.992, 23.743], [7.38, 10.241, 23.313], [3.994, 5.79, 15.679], [8.473, 3.914, 14.223], [0.661, 3.242, 21.926], [2.134, 10.238, 23.322], [6.234, 8.487, 23.737], [0.662, 10.239, 21.939], [8.424, 3.213, 19.629], [5.578, 4.721, 18.244], [6.228, 4.99, 23.734], [2.263, 6.506, 14.662], [8.67, 4.998, 23.676], [0.163, 5.137, 18.211], [5.957, 8.674, 18.29], [7.031, 4.726, 19.846], [5.421, 10.12, 15.386], [2.132, 6.734, 23.316], [0.696, 8.63, 18.46], [1.43, 6.582, 18.819], [4.792, 1.491, 22.215], [9.872, 8.556, 19.99], [6.23, 1.497, 23.738], [6.958, 2.994, 18.004], [7.236, 1.483, 20.05], [4.801, 8.485, 22.212], [0.58, 1.725, 18.192], [5.908, 10.241, 21.928], [10.04, -0.105, 18.138], [2.133, 3.238, 23.314], [5.915, 6.736, 21.914], [4.198, 4.968, 19.987], [4.697, 0.042, 17.963], [8.069, 2.054, 12.701], [0.043, 8.816, 13.701], [1.29, 0.624, 14.399], [4.194, 2.114, 11.506], [0.672, 3.727, 14.054], [5.778, 4.962, 16.275], [6.161, 6.53, 14.204], [1.978, 9.052, 15.3], [8.027, 8.975, 14.273], [7.87, 5.61, 15.726], [1.521, 3.681, 18.829], [2.122, 8.613, 19.914], [3.488, 9.621, 16.244], [0.749, 7.476, 14.944], [4.583, 1.41, 13.899], [9.521, 0.738, 14.381], [5.96, 1.487, 18.623], [6.652, 2.523, 10.984], [6.882, 7.996, 16.541], [6.257, 8.539, 14.896], [3.254, 0.802, 15.52]]}, "run_times": ["melt and quench of 2 cells with the learned potential PET-MAD, 64 runs (166 atoms): 2,098 to 5,606 s each on 4 vCPUs (AMD EPYC, Intel Xeon).", "r²SCAN relaxation, 128 runs (166 atoms): 123 to 838 s each on 16 vCPUs (AMD EPYC, Intel Xeon).", "HSE06 single point, 4 runs (166 atoms): 647 to 908 s each on 16 vCPUs (AMD EPYC, Intel Xeon)."]}